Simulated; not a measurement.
{"formula": "NpO2Br2", "space_group": "I4/mmm", "property": "magnetic ordering temperature, exchange couplings and magnons", "method": {"name": "r²SCAN+rVV10 fit to collinear orders' energies, with a classical Monte Carlo", "program": "The DFT code and UppASD 6.0.2", "known_error": "Our tests had too few crystals with such spins to give its error."}, "notes": ["The couplings are from the energies of collinear orders, with the relaxed crystal held. 14 runs were made, in cells of up to 20 atoms. The k-meshes have 16 to 36 points.", "The Curie–Weiss temperature is much rougher than an ordering temperature, and can have the wrong sign where couplings compete.", "With the same couplings, quantum spins S would have mean-field and Curie–Weiss temperatures (S + 1)/S times as large as these classical ones.", "The remaining notes are on the crystal's structure and ground state.", "A partly filled 5f shell has several states in r²SCAN, and a calculation can end in one that is up to 0.1 eV per atom above the lowest, with another gap and another ranking of the magnetic orders.", "The ground state's moments on neptunium are the spins alone, without the orbital moments that spin–orbit coupling brings. The real moments on neptunium, and their order, may be quite different, or they may vanish.", "r²SCAN puts the filled 5f levels of neptunium too high and the empty ones too low, so the real gap may be much wider than r²SCAN's, as it was by 1.5 to 2 eV in our tests of three dioxides.", "With spin–orbit coupling a gap in r²SCAN+rVV10 is usually too narrow, so it needn't be nearer the real one than the gap without.", "r²SCAN+rVV10 can choose the wrong magnetic order, or give one to a crystal that really has none."], "caution": "Some of these results are doubtful; see the notes after them.", "structure": {"cell": {"a": 4.066, "c": 15.565}, "sites": [["Np", "2a", 0, 0, 0], ["O", "4c", 0, 0.5, 0], ["Br", "4e", 0, 0, 0.1691]], "relaxed_in": "r²SCAN+rVV10", "starting_structure": "a guess, made by putting other elements into another crystal's structure, and relaxing or resizing it with learned potentials"}, "values": {"neel_temperature_K": null}, "ground_state": {"method": "r²SCAN+rVV10", "program": "dft", "energy_above_hull_meV_per_atom": 126, "magnetic_order": "antiferromagnetic"}, "notes_on_the_results": {"notes": ["Because of the f moments of Np, none of the figures below is given as a value.", "They are fitted to E = −Σ J e·e over pairs of unit vectors, so a positive J favours parallel spins. There are 4 couplings, out to 8.3 Å, which take in those of longer bonds. Of the couplings, 1 is too small to tell from none, and taken as none. The fit misses the energies by 0.02 meV per spin, where those energies span 22 meV per spin. The spins are Np 1.0 μB, by the orders' net moments. Spin–orbit coupling is left out, and the functional describes the f moments of Np badly, so what follows may be far from the truth.", "The chief couplings in meV, each with the first atom's number of such neighbours and how their spins lie: Np–Np −5.40 (4 at 4.07 Å, opposed), +0.20 (4 at 8.13 Å, parallel), +0.02 (8 at 8.30 Å, half opposed).", "All of one atom's couplings add up to: Np +22.4 meV. In such a sum each counts as positive where it favours this order. In the model, parallel spins lie 22 meV per spin above this order, with the structure held.", "In the model this order is stable against every small turn, so no spiral, canting or other order lies lower.", "In a classical Monte Carlo (UppASD) it orders at 38 K, against 87 K in mean field. In one direction its order has next to no stiffness, since its layers or chains are hardly coupled or since couplings cancel, and a lone layer or chain of such spins never quite orders. So the Monte Carlo's figure is only an estimate: the temperature at which the order spreads across the finite sample that was simulated, or across one of its layers. Whether and where the real crystal orders would depend on its anisotropy and on quantum fluctuations, which are left out. The Curie–Weiss temperature is −80 K for these classical spins.", "Magnons, by UppASD's linear spin-wave theory without anisotropy: their band is 46 meV wide, and long waves travel at 20 km/s in the fastest direction. The long waves' speed in the slowest direction couldn't be settled."]}, "run_times": {"this_property": ["r²SCAN+rVV10 single point, 10 runs (spin-polarised): from 49 s (10 atoms, 36 k-points) to 3.8 min (20 atoms, 24 k-points) on 4 vCPUs (Intel Xeon), summing to 17 min.", "r²SCAN+rVV10 single point, 4 runs (20 atoms, 24 k-points, spin-polarised): 42 to 82 s each on 16 vCPUs (Intel Xeon), summing to 4.0 min.", "UppASD, classical Heisenberg Monte Carlo temperature scan with the model's ground state and spin waves (2 spins and 16 couplings per cell, supercells of some thousands of spins): 41 s on 16 vCPUs (AMD EPYC).", "Together these used 2.4 vCPU-hours."]}}